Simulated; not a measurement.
{"formula": "MgGa2GeN4", "space_group": "I-42m", "property": "surface energy and band edges", "of": {"face": "(0 0 1)", "termination": "half a plane of Ga, with 2 N at 1.09 Å beneath it as cut"}, "method": {"name": "r²SCAN on a slab, with HSE06 for the band edges that are marked so", "program": "dft", "known_error": "In our tests on ten faces, ionisation energies were on average 0.4 eV off in HSE06 and 0.8 in r²SCAN, and up to 1.1 and 1.7 too low (MgO), and seven faces' affinities 0.3 and 0.4 eV off on average, and up to 0.9 and 1.2; the surface energy is untested."}, "notes": ["The band edges are the crystal's own, and leave out the face's states in the gap.", "The cut leaves half of one plane on each side, and a face that ends in a whole plane can have very different values.", "The cut breaks 19.1 Ga–N (1.96 Å) bonds per nm², for the two new faces together.", "The slab is bare and stoichiometric. A learned potential (PET-OMat) chose its cut and starting positions, from which r²SCAN relaxed it, with its middle held. A reconstruction may have been missed.", "The remaining notes are on the crystal's structure and ground state.", "The gap in r²SCAN is typically 20 to 30% too narrow, by our tests."], "caution": "Some of these results are doubtful; see the notes after them.", "structure": {"cell": {"a": 4.574, "c": 8.815}, "sites": [["Mg", "2a", 0, 0, 0], ["Ga", "4d", 0, 0.5, 0.25], ["Ge", "2b", 0, 0, 0.5], ["N", "8i", 0.2319, 0.2319, 0.3742]], "relaxed_in": "r²SCAN", "starting_structure": "a calculated one from the Alexandria database", "slab": {"atoms": 40, "thickness_A": 22.0, "surface_cell": {"a": 4.57, "b": 4.57, "gamma": 90.0}}}, "values": {"surface_energy_J_per_m2": 3.05, "ionisation_energy_eV": 5.08, "electron_affinity_eV": 2.47, "ionisation_energy_hse06_eV": 5.35, "electron_affinity_hse06_eV": 1.92, "gap_at_face_eV": 1.87, "filled_surface_states_above_valence_top_eV": 0.15, "empty_surface_states_below_conduction_bottom_eV": 0.59, "tensile_surface_stress_averaged_over_directions_N_per_m": -1.8, "outer_atoms_move_out_from_slab_middle_A": {"Ga": -0.52}}, "ground_state": {"method": "r²SCAN", "program": "dft", "energy_above_hull_meV_per_atom": 24, "magnetic_order": "none"}, "notes_on_the_results": {"notes": ["Another cut of this face, which the learned potential puts about as low or lower, wasn't calculated to the end or failed a check."]}, "run_times": {"this_property": ["The learned potential PET-OMat, first guess at the structure, which DFT may not use (8 atoms): 7 s on 4 vCPUs (Intel Xeon).", "The learned potential PET-OMat, screening and relaxations of candidate slabs, 3 runs (at most 128 atoms): from 48 s (1 face) to 9.0 min (13 faces) on 16 vCPUs (AMD EPYC), summing to 11 min.", "r²SCAN single point, 4 runs: from 8 s (8 atoms, 128 k-points) to 89 s (48 atoms, 16 k-points, cell with vacuum) on 4 vCPUs (Intel Xeon), summing to 3.2 min.", "r²SCAN relaxation in a fixed cell, 2 runs (9 k-points, cell with vacuum): 33 s (48 atoms, 4 steps) and 67 s (32 atoms, 5 steps) on 4 vCPUs.", "r²SCAN single point with band energies, 2 runs: 6 s (8 atoms, 5×5×5 k-mesh, bands at 1 k-point) and 2.5 min (48 atoms, 16 k-points, bands at 24 k-points, cell with vacuum) on 4 vCPUs (Intel Xeon).", "r²SCAN single point with band energies, 2 runs (cell with vacuum): 42 s (40 atoms, 25 k-points, bands at 28 k-points) and 90 s (80 atoms, 15 k-points, bands at 18 k-points) on 16 vCPUs (Intel Xeon).", "HSE06 single point with band energies (8 atoms, 5×5×5 k-mesh, bands at 1 k-point): 14 s on 16 vCPUs (AMD EPYC).", "r²SCAN single point, 11 runs: from 6 s (8 atoms, 120 k-points) to 2.4 min (8 atoms, 1,920 k-points) on 4 vCPUs, summing to 7.3 min.", "r²SCAN single point, 5 runs (cell with vacuum): from 28 s (48 atoms, 15 k-points) to 3.4 min (40 atoms, 120 k-points) on 16 vCPUs (Intel Xeon), summing to 6.9 min.", "HSE06 single point, 3 runs (cell with vacuum): from 15 s (24 atoms, 9 k-points) to 1.9 min (48 atoms, 6 k-points) on 16 vCPUs (Intel Xeon), summing to 3.7 min.", "r²SCAN relaxation in a fixed cell, 4 runs (cell with vacuum): from 17 s (24 atoms, 16 k-points, 4 steps) to 55 s (80 atoms, 8 k-points, 5 steps) on 16 vCPUs (Intel Xeon), summing to 2.2 min.", "r²SCAN single point with band energies (8 atoms, 75 k-points, bands at 1 k-point): 4 s on 4 vCPUs (Intel Xeon 6975P-C).", "Together these used 8.0 vCPU-hours.", "These runs were for 5 cuts of its faces together."]}}